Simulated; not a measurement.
{"formula": "SrCa2RhO5", "space_group": "Immm", "property": "a calculation that gave no result", "of": {"calculation": "a fit to the energies of spin orders", "settings": {"transition": "Néel"}}, "method": {"name": "a fit to the energies of spin orders, for the crystal as relaxed in r²SCAN", "program": "The DFT code for the ground state"}, "notes": ["The remaining notes are on the crystal's structure and ground state.", "r²SCAN can choose the wrong magnetic order, or give one to a crystal that really has none."], "caution": "The crystal's structure or ground state is in some doubt; see the notes after the results.", "structure": {"cell": {"a": 3.717, "b": 5.712, "c": 11.269}, "sites": [["Sr", "2a", 0, 0, 0], ["Ca", "4j", 0.5, 0, 0.2865], ["Rh", "2c", 0.5, 0.5, 0], ["O", "2d", 0.5, 0, 0.5], ["O", "8l", 0, 0.2428, 0.3678]], "relaxed_in": "r²SCAN", "starting_structure": "a calculated one from the Alexandria database"}, "ground_state": {"method": "r²SCAN", "program": "dft", "energy_above_hull_meV_per_atom": 39, "magnetic_order": "antiferromagnetic"}, "notes_on_the_results": {"notes": ["The calculation in r²SCAN gave no ordering temperature. The couplings were to be fitted to the energies of collinear orders. 16 runs were made, in cells of up to 36 atoms, of which 2 are left out, for moments that changed their sizes or directions. The k-meshes have 42 to 120 points. The order's distortion, which is averaged out of the structure, is left out of these runs too. It lowers the calculated order, so the model can understate that order's stability and its ordering temperature. That leaves too few to fix the couplings, so there are no values. Spins that turn over or change size with their order don't follow a Heisenberg model.", "The remaining notes are on the crystal's structure and ground state.", "In its magnetic order, a distortion shifts atoms by up to 0.03 Å, which is averaged out in the structure that is given.", "Without a U, the gap in r²SCAN of a compound with moments on an open d shell can be several times too narrow.", "The ground state leaves out spin–orbit coupling, which is strong on Rh, and can change or remove the moments, and with them the order and any gap."]}, "run_times": {"this_calculation": ["r²SCAN single point, 17 runs (spin-polarised): from 8 s (18 atoms, 84 k-points) to 22 s (36 atoms, 45 k-points) on 16 vCPUs (AMD EPYC), summing to 3.9 min.", "r²SCAN single point, 2 runs (18 atoms, 72 k-points, spin-polarised): 23 to 26 s each on 4 vCPUs (AMD EPYC).", "Together these used 66 vCPU-minutes."]}}